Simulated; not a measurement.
{"formula": "LiScTeSe", "space_group": "P3m1", "property": "electric field gradients and quadrupole couplings", "method": {"name": "r²SCAN+rVV10", "program": "dft", "known_error": "In our tests on 74 crystals, 83 quadrupole couplings of various elements lay typically 10% from the measured ones, and within 25% four times in five, though small ones can be far off."}, "notes": ["The gradients are for atoms at rest. Vzz is the tensor's principal value of largest size. A coupling is the size of eQVzz/h, for the isotope's tabulated quadrupole moment Q (Stone, IAEA, INDC(NDS)-0833, 2021).", "Spin–orbit coupling is left out, which can move the gradients at and beside Te. In our tests it moved some heavy elements' by next to nothing, and Bi's in Bi₂Se₃ by over half.", "The remaining notes are on the crystal's structure and ground state.", "The gap in r²SCAN+rVV10 is typically 20 to 30% too narrow, by our tests.", "With spin–orbit coupling a gap in r²SCAN+rVV10 is usually too narrow, so it needn't be nearer the real one than the gap without."], "structure": {"cell": {"a": 4.064, "c": 7.052}, "sites": [["Li", "1a", 0, 0, 0], ["Sc", "1b", "1/3", "2/3", 0.4614], ["Te", "1c", "2/3", "1/3", 0.2041], ["Se", "1a", 0, 0, 0.648]], "relaxed_in": "r²SCAN+rVV10", "starting_structure": "a calculated one, made by putting other elements into a structure from the Materials Project or the Crystallography Open Database and relaxing it with the learned potential PET-OMat"}, "values": {"sites": {"Li": {"Vzz_1e21_V_per_m2": -0.091, "asymmetry": 0.0, "isotope": "7Li", "quadrupole_coupling_size_MHz": 0.088, "highest_NQR_line_MHz": 0.044}, "Sc": {"Vzz_1e21_V_per_m2": 0.42, "asymmetry": 0.0, "Vzz_axis": "along c", "isotope": "45Sc", "quadrupole_coupling_size_MHz": 2.24, "highest_NQR_line_MHz": 0.481}, "Te": {"Vzz_1e21_V_per_m2": -0.059, "asymmetry": 0.0}, "Se": {"Vzz_1e21_V_per_m2": -0.95, "asymmetry": 0.0}}}, "ground_state": {"method": "r²SCAN+rVV10", "program": "dft", "energy_above_hull_meV_per_atom": 63, "magnetic_order": "none"}, "run_times": {"this_property": ["r²SCAN+rVV10 single point with electric field gradients (4 atoms, 450 k-points): 7 s on 4 vCPUs (AMD EPYC)."]}}